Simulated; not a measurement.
{"formula": "MgPtO3", "space_group": "R3c", "property": "refractive index and optical absorption", "method": {"name": "r²SCAN by independent particles, moved to HSE06's gap, without excitons, local fields, phonons or spin–orbit coupling", "program": "dft", "known_error": "In our tests on 54 crystals with direct gaps over 1.2 eV, it missed the refractive index measured below the gap by 3% on average, while Abbe numbers were about a quarter too high, and absorption near the edge was often only half the measured."}, "notes": ["If p, d or f levels of Pt form a band edge, spin–orbit coupling mixes them, which can brighten a weak or forbidden transition, though not one that parity forbids, and can shrink the spread between polarisations.", "If this gap lies between the filled and the empty d levels of Pt, excitations within that shell can absorb light far below it.", "The onsets share the error of HSE06's gap. We have no test on such crystals, and in our tests on nine compounds of Pd, Pt or Ir without moments, none an oxide, fluoride or chloride, HSE06 missed the measured gap by 0.3 eV on average, either way.", "Coordinates of k are in the reciprocal axes of the conventional cell.", "The remaining notes are on the crystal's structure and ground state.", "In our tests on compounds of Rh, Ir, Pd, Pt or Au with oxygen or a halogen, the gap in r²SCAN was typically 30 to 50% narrower than HSE06's, which may itself be too wide."], "structure": {"cell": {"a": 5.149, "c": 13.722}, "sites": [["Mg", "6a", 0, 0, 0], ["Pt", "6a", 0, 0, 0.2027], ["O", "18b", 0.0348, 0.3631, 0.273]], "relaxed_in": "r²SCAN", "starting_structure": "a calculated one from the Open Quantum Materials Database"}, "values": {"refractive_index_at_long_wavelengths": 2.61, "electronic_permittivity": 6.8, "refractive_index_at_589_nm": 2.82, "refractive_index_at_589_nm_by_polarisation": {"across c": 2.79, "along c": 2.89}, "birefringence_at_long_wavelengths": 0.073, "birefringence_at_589_nm": 0.098, "abbe_number": 8.7, "onset_of_direct_absorption_at_1_per_μm_eV": 2.92, "onset_above_band_gap_eV": 0.1, "onset_of_direct_absorption_at_10_per_μm_eV": 3.22, "direct_absorption_at_589_nm_per_μm": 0, "efficiency_of_an_ideal_solar_cell_0.5_μm_thick_by_direct_absorption_percent": 5.5}, "ground_state": {"method": "r²SCAN", "program": "dft", "energy_above_hull_meV_per_atom": 21, "magnetic_order": "none"}, "notes_on_the_results": {"notes": ["Every transition is moved up by 1.20 eV, which makes the least direct gap 2.83 eV, as in HSE06. That is also its band gap, to within 0.02 eV.", "The transition across r²SCAN's least direct gap, at the zone-boundary point k = (0, 0.5, 1), is weak: its Kane energy 2|p|²/m is 0.03 eV, as a mean over polarisations (0.04 across c and 0.00 along c). The first transition at that point whose mean Kane energy is 1 eV or more lies 2.93 eV higher.", "Some polarisation reaches 1 per μm at 2.89 eV, and at 3.03 eV all of them do, a spread of 0.14 eV. By axis, it is first reached at 2.89 eV across c and 3.03 eV along c.", "Up to 10 eV, the mean ε₂, smoothed, has peaks of 9.9 at 4.0 eV and 8.5 at 5.9 eV.", "Sunlight (AM1.5G) offers 3.0 mA/cm² above the band gap of 2.82 eV, of which a film 500 nm thick on a mirror, with no reflection at its front, absorbs 2.4. With only the radiative loss of a perfect absorber with that gap, a film's efficiency would be 5.5%.", "Spin–orbit coupling, which is left out, narrows the band gap by 0.09 eV, but hardly changes the least direct one."]}, "run_times": {"this_property": ["HSE06 single point with band energies (10 atoms, 108 k-points, bands at 3 k-points): 14 s on 16 vCPUs (AMD EPYC).", "r²SCAN single point with independent-particle optics, 2 runs (10 atoms, 196 k-points): 11 s (1 k-point for the optics, 24 empty bands) and 2.4 min (36 empty bands) on 4 vCPUs (AMD EPYC).", "Together these used 14 vCPU-minutes."]}}